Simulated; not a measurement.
{"subject": "A step of wet etching: the Ge–S bond of GeH₂(OH)–SGeH₃, attacked in water by H₂O₂, as an oxidant, with 3 further water molecules", "context": "The cluster is a free molecule that stands for one site of GeS₂, with no lattice to hold it. The etchant is met in peroxide baths. Clusters and etchants are crossed systematically, so this needn't be a workable etch, and one step's rate isn't a film's etch rate.", "cluster_smiles": "[OH][GeH2:1][S:2][GeH3]", "etchant_smiles": "[OH:3][OH:4]", "numbered_atoms": "1 is the centre, 2 leaves it, and 3 or an atom like it attacks, and parts from 4. Protons on N, O, S and halogens are free to move, so the names are of the starting forms.", "total_charge": 0, "method": {"search": "A learned potential (OrbMol-v2), with a correction for the solvent that we fitted to DFT, searched at random for the complexes, intermediates and saddles, with protons passing directly or by way of the other molecules. It kept only paths on which the named etchant breaks the named bond, though a water may bind the centre too, and which leave the cluster's other bonds whole. So an attack by another of the molecules, on another bond or on a capping group may be faster. Most of that search ran on a quicker network that we taught to copy the potential, which then refined the lowest. A further search sought only a 1,2-shift, in which the oxidant's O binds one end of the bond, and the other end moves on to it as the oxidant splits. All structures are closed shells, so no path by way of radicals, or of the solid's own electrons and holes, was searched.", "structures_and_vibrations": "B3LYP-D4 in PySCF, in a C-PCM continuum of water with SMD's radii (but at least 2 Å for metals), then converged the lowest candidates, followed each saddle downhill to both its ends by relaxations in short steps, and gave the vibrations, by differences of its forces. Its basis is def2-SVP on H to F, and def2-TZVP on heavier atoms without the main groups' f functions, with diffuse functions on N, chalcogens and halogens. Every structure, vibration and energy here is from DFT or beyond. ", "energies": "Final energies are single points by PySCF, in the def2-TZVPD basis with density fitting, in SMD's continuum of water at 25 °C, with SMD18's radii for Br and I and at least 2 Å for each metal. Elements past Kr have def2's scalar-relativistic core potentials, and there is no other relativity, no spin–orbit coupling and no counterpoise correction. The second continuum is C-PCM, with 1.2 times the van der Waals radii (1.32 Å for H, and at least 2.4 Å for metals) and no surface tensions. The values in a vacuum are on the same structures. There most ions with two or more negative charges don't bind their last electrons, which only the basis holds in. CCSD(T) is a composite estimate of its basis limit in a vacuum, with ωB97M-V's solvation energy added: Hartree–Fock in quadruple zeta, MP2's correlation extrapolated from triple and quadruple zeta (both by PySCF), and Psi4's DLPNO-CCSD(T) less its local MP2 in triple zeta, with its normal cut-offs, but for a tight one on pairs and looser ones on triples. The bases are jun-cc-pV(n+d)Z for H, B to F and Al to Cl, cc-pwCVnZ for the d block, and aug-cc-pwCVnZ less its highest diffuse shell for the heavier p block, with core potentials from Cu on. The d block's outer cores and the heavier p block's d shells are correlated, and other cores are frozen. On 14 small reactions of ours, the local approximation was 0.014 eV (0.6% of their mean size) from canonical CCSD(T) on average, and at most 0.04 eV (3%), and bound every complex a little too weakly.", "charges_and_bond_orders": "Charges, Wiberg's bond orders (both in intrinsic atomic orbitals) and frontier levels are ωB97M-V's in SMD. Atoms are numbered by their lines in that point's own structure, and angles are in degrees.", "free_energies": "A free energy adds to each method's energy the zero-point and thermal terms of a rigid rotor and harmonic oscillator, with Grimme's free-rotor entropy for soft modes, at 1 mol/L. Each state is the lowest arrangement that was found for it, with no symmetry number or entropy of conformers, so values are for one bond. Changes of conformer and of hydrogen bonds, the moves of protons away from an intermediate's centre or within the reactants' and products' complexes, and a metal's uptake of water are all taken to be fast.", "barriers_and_rates": "The barrier is the largest rise in free energy along the path, from the separate reactants, their complex, or any intermediate that is reached before that rise's top. B3LYP-D4, with estimated thermal terms, judges which minima off the path are so reached. But where such a minimum seemed deep enough to raise the barrier, and its way in lay within about 30 kJ/mol of that top, ωB97M-V at 25 °C settles it for all methods. Every method's barrier is along the path that is lowest by ωB97M-V, which needn't be its own lowest. Rates are Eyring's, with no tunnelling or recrossing. The continuum is that of pure water at 25 °C at every temperature, which is a rough stand-in for a hot or concentrated bath, and its own entropy is counted in the energy. Bringing molecules together costs a gas's entropy here, so a barrier from the separate reactants probably grows too fast with temperature, by roughly 15 kJ/mol in 100 K, and these rates give no reliable activation energy."}, "known_errors": "These calculations missed their check against measurements, in every method. On 31 measured rates of molecules in water, ωB97M-V's barriers are 13 kJ/mol (17%) off on average, which is over a hundredfold in rate. It orders 49 of 53 clearly different pairs of molecules' rates rightly, but its differences are about as far off as the measured ones are large. Against 19 etch rates of Si, Ge and their compounds, each taken as one site's barrier, it's 27 kJ/mol (30%) off, and orders only 16 of 21 clear pairs rightly, so it doesn't predict selectivities. Its 22 activation energies are 30 kJ/mol (51%) too low on average. No molecule tested an oxidation, fluoride's attack on Si, or any bond of Si or Ge but Si–O, and nothing tested HfO₂, ZrO₂, a low-k film or any III–V compound but AlN. In our oxidations by peroxides, ωB97M-V is on average 14 kJ/mol (about 12% of the barrier) above CCSD(T) at 100 highest saddles whose O–O is over 1.7 Å, by up to 49, but on average level with it at 292 shorter ones. So a barrier with a long O–O is probably too high, and its choice between two mechanisms with unlike O–O lengths is unreliable. The products' complex is the lowest oxidised form that was found, which may lie further steps beyond the last saddle. In our own tests, three new searches in place of the one, with an earlier and less thorough way of following them up, moved 102 barriers by 4 kJ/mol (6%) on average, 13 of them by over 10, and by at most 26. Converging and vibrating the structures again in a triple-zeta basis on every atom moved 21 smaller cases' barriers by 1.2 kJ/mol (1.4%) on average, and by at most 4. The forces leave out the grid's response. Adding it, on a finer grid, moved 34 structures' free energies by 0.3 kJ/mol on average (0.4% of a typical barrier), and by at most 3.", "separate_reactants": {"about": "The zero of every level is the cluster alone at 1 mol/L, and the etchant together with its waters at 1 mol/L, each in the continuum.", "cluster": {"centre": "Ge2", "centre's_charge": 0.9, "centre's_neighbours": [{"atoms": "Ge2–S3", "group": "S(Ge), which leaves", "length_ang": 2.24, "bond_order": 0.96, "charge": -0.49, "hydrogen_bonds_accepted": 0}, {"atoms": "Ge2–O1", "group": "OH", "length_ang": 1.819, "bond_order": 0.74, "charge": -0.89, "hydrogen_bonds_accepted": 0, "angle_from_the_leaving_atom": 110}, {"atoms": "Ge2–H6", "group": "H", "length_ang": 1.531, "bond_order": 0.92, "charge": -0.09, "angle_from_the_leaving_atom": 111}, {"atoms": "Ge2–H7", "group": "H", "length_ang": 1.535, "bond_order": 0.92, "charge": -0.09, "angle_from_the_leaving_atom": 106}], "highest_filled_eV": -9.343, "lowest_empty_eV": 0.879}, "etchant_with_its_waters": {"molecules": "H₂O₂ + 3 H₂O", "highest_filled_eV": -10.452}}, "mechanism": "oxidation in several steps", "lowest_path_found": [{"point": "the reactants' complex", "molecules": "Ge₂H₆SO + H₂O₂ + 3 H₂O", "free_energy_at_25_C_kJ_per_mol": {"ωB97M-V": 23.7, "PBE0-D3(BJ)": 17.5, "r²SCAN-D4": 17.0, "LC-ωPBE-D3(BJ)": 24.1, "ωB97M-V in C-PCM": 26.2}, "energy_without_thermal_terms_by_ωB97M-V_kJ_per_mol": -39.1, "centre": "Ge2", "centre's_charge": 0.9, "centre's_neighbours": [{"atoms": "Ge2–S3", "group": "S(Ge), which leaves", "length_ang": 2.251, "bond_order": 0.94, "charge": -0.48, "hydrogen_bonds_accepted": 1}, {"atoms": "Ge2–O1", "group": "OH", "length_ang": 1.813, "bond_order": 0.74, "charge": -0.84, "hydrogen_bonds_accepted": 1, "angle_from_the_leaving_atom": 111}, {"atoms": "Ge2–H11", "group": "H", "length_ang": 1.533, "bond_order": 0.91, "charge": -0.09, "angle_from_the_leaving_atom": 109}, {"atoms": "Ge2–H12", "group": "H", "length_ang": 1.53, "bond_order": 0.94, "charge": -0.07, "angle_from_the_leaving_atom": 107}]}, {"point": "saddle 1", "what": "Between the two ends of its descents, S3–O5 forms and O5–O6 breaks.", "unstable_mode_per_cm": "447i", "that_mode_mostly_changes": ["O5–O6", "S3–O5"], "free_energy_at_25_C_kJ_per_mol": {"ωB97M-V": 156.7, "PBE0-D3(BJ)": 129.9, "r²SCAN-D4": 85.2, "LC-ωPBE-D3(BJ)": 183.7, "ωB97M-V in C-PCM": 154.4}, "energy_without_thermal_terms_by_ωB97M-V_kJ_per_mol": 106.7, "centre": "Ge2", "centre's_charge": 0.93, "centre's_neighbours": [{"atoms": "Ge2–S3", "group": "S(Ge)(O), which leaves", "length_ang": 2.29, "bond_order": 0.83, "charge": -0.24, "hydrogen_bonds_accepted": 0}, {"atoms": "Ge2–O1", "group": "OH", "length_ang": 1.788, "bond_order": 0.81, "charge": -0.89, "hydrogen_bonds_accepted": 0, "angle_from_the_leaving_atom": 108}, {"atoms": "Ge2–H11", "group": "H", "length_ang": 1.532, "bond_order": 0.92, "charge": -0.08, "angle_from_the_leaving_atom": 104}, {"atoms": "Ge2–H12", "group": "H", "length_ang": 1.529, "bond_order": 0.93, "charge": -0.08, "angle_from_the_leaving_atom": 108}], "other_changing_bonds": [{"atoms": "S3–O5", "length_ang": 2.222, "bond_order": 0.41}, {"atoms": "O5–O6", "length_ang": 1.838, "bond_order": 0.58}]}, {"point": "intermediate 1", "what": "an intermediate with the bond whole, after the oxidant has split", "molecules": "Ge₂H₇SO₂⁺ + OH⁻ + 3 H₂O", "free_energy_at_25_C_kJ_per_mol": {"ωB97M-V": -50.7, "PBE0-D3(BJ)": -63.3, "r²SCAN-D4": -73.6, "LC-ωPBE-D3(BJ)": -56.4, "ωB97M-V in C-PCM": -38.4}, "energy_without_thermal_terms_by_ωB97M-V_kJ_per_mol": -87.2, "centre": "Ge2", "centre's_charge": 0.93, "centre's_neighbours": [{"atoms": "Ge2–S3", "group": "S(Ge)(O), which leaves", "length_ang": 2.374, "bond_order": 0.71, "charge": 0.4, "hydrogen_bonds_accepted": 0}, {"atoms": "Ge2–O1", "group": "OH", "length_ang": 1.766, "bond_order": 0.87, "charge": -0.89, "hydrogen_bonds_accepted": 0, "angle_from_the_leaving_atom": 108}, {"atoms": "Ge2–H11", "group": "H", "length_ang": 1.529, "bond_order": 0.93, "charge": -0.06, "angle_from_the_leaving_atom": 101}, {"atoms": "Ge2–H12", "group": "H", "length_ang": 1.527, "bond_order": 0.93, "charge": -0.06, "angle_from_the_leaving_atom": 101}]}, {"point": "saddle 2", "what": "Between the two ends of its descents, H21 moves from O5 to O9 and H22 moves from O9 to O7.", "unstable_mode_per_cm": "670i", "that_mode_mostly_changes": ["O7–H22", "O9–H22", "O9–H21"], "free_energy_at_25_C_kJ_per_mol": {"ωB97M-V": -45.1, "PBE0-D3(BJ)": -56.3, "r²SCAN-D4": -71.2, "LC-ωPBE-D3(BJ)": -48.7, "ωB97M-V in C-PCM": -44.6}, "energy_without_thermal_terms_by_ωB97M-V_kJ_per_mol": -85.1, "centre": "Ge2", "centre's_charge": 0.93, "centre's_neighbours": [{"atoms": "Ge2–S3", "group": "S(Ge)(O), which leaves", "length_ang": 2.358, "bond_order": 0.74, "charge": 0.41, "hydrogen_bonds_accepted": 0}, {"atoms": "Ge2–O1", "group": "OH", "length_ang": 1.775, "bond_order": 0.85, "charge": -0.9, "hydrogen_bonds_accepted": 0, "angle_from_the_leaving_atom": 106}, {"atoms": "Ge2–H11", "group": "H", "length_ang": 1.526, "bond_order": 0.93, "charge": -0.07, "angle_from_the_leaving_atom": 110}, {"atoms": "Ge2–H12", "group": "H", "length_ang": 1.535, "bond_order": 0.9, "charge": -0.09, "angle_from_the_leaving_atom": 100}], "other_changing_bonds": [{"atoms": "O5–H21", "length_ang": 1.098, "bond_order": 0.55}, {"atoms": "O7–H22", "length_ang": 1.3, "bond_order": 0.36}, {"atoms": "O9–H21", "length_ang": 1.365, "bond_order": 0.3}, {"atoms": "O9–H22", "length_ang": 1.141, "bond_order": 0.5}]}, {"point": "intermediate 2", "what": "an intermediate with the bond whole, after the oxidant has split", "molecules": "Ge₂H₆SO₂ + 4 H₂O", "free_energy_at_25_C_kJ_per_mol": {"ωB97M-V": -104.6, "PBE0-D3(BJ)": -117.3, "r²SCAN-D4": -122.3, "LC-ωPBE-D3(BJ)": -107.6, "ωB97M-V in C-PCM": -98.1}, "energy_without_thermal_terms_by_ωB97M-V_kJ_per_mol": -160.0, "centre": "Ge2", "centre's_charge": 0.9, "centre's_neighbours": [{"atoms": "Ge2–S3", "group": "S(Ge)(O), which leaves", "length_ang": 2.347, "bond_order": 0.76, "charge": 0.47, "hydrogen_bonds_accepted": 0}, {"atoms": "Ge2–O1", "group": "OH", "length_ang": 1.784, "bond_order": 0.83, "charge": -0.89, "hydrogen_bonds_accepted": 0, "angle_from_the_leaving_atom": 105}, {"atoms": "Ge2–H11", "group": "H", "length_ang": 1.529, "bond_order": 0.93, "charge": -0.06, "angle_from_the_leaving_atom": 105}, {"atoms": "Ge2–H12", "group": "H", "length_ang": 1.53, "bond_order": 0.92, "charge": -0.08, "angle_from_the_leaving_atom": 106}]}, {"point": "held point 1", "what": "No lower saddle was found for this part, in which Ge2–O7 forms. In its place this is the structure relaxed with Ge2–O7 held apart, from which DFT falls to the bonded side when it's let go.", "force_left_on_that_bond_eV_per_ang": 0.03, "free_energy_at_25_C_kJ_per_mol": {"ωB97M-V": -93.9, "PBE0-D3(BJ)": -101.6, "r²SCAN-D4": -108.3, "LC-ωPBE-D3(BJ)": -96.1, "ωB97M-V in C-PCM": -89.0}, "energy_without_thermal_terms_by_ωB97M-V_kJ_per_mol": -140.2, "centre": "Ge2", "centre's_charge": 0.87, "centre's_neighbours": [{"atoms": "Ge2–S3", "group": "S(Ge)(O), which leaves", "length_ang": 2.346, "bond_order": 0.78, "charge": 0.49, "hydrogen_bonds_accepted": 0}, {"atoms": "Ge2–O1", "group": "OH", "length_ang": 1.795, "bond_order": 0.8, "charge": -0.88, "hydrogen_bonds_accepted": 0, "angle_from_the_leaving_atom": 107}, {"atoms": "Ge2–O7", "group": "OH₂", "length_ang": 3.459, "bond_order": 0, "charge": -0.84, "hydrogen_bonds_accepted": 0, "angle_from_the_leaving_atom": 173}, {"atoms": "Ge2–H11", "group": "H", "length_ang": 1.527, "bond_order": 0.93, "charge": -0.06, "angle_from_the_leaving_atom": 108}, {"atoms": "Ge2–H12", "group": "H", "length_ang": 1.531, "bond_order": 0.92, "charge": -0.07, "angle_from_the_leaving_atom": 102}]}, {"point": "intermediate 3", "what": "an adduct, after the oxidant has split", "molecules": "Ge₂H₈SO₃ + 3 H₂O", "free_energy_at_25_C_kJ_per_mol": {"ωB97M-V": -97.7, "PBE0-D3(BJ)": -106.2, "r²SCAN-D4": -113.8, "LC-ωPBE-D3(BJ)": -98.3, "ωB97M-V in C-PCM": -93.9}, "energy_without_thermal_terms_by_ωB97M-V_kJ_per_mol": -151.8, "centre": "Ge2", "centre's_charge": 0.87, "centre's_neighbours": [{"atoms": "Ge2–S3", "group": "S(Ge)(O), which leaves", "length_ang": 2.365, "bond_order": 0.74, "charge": 0.48, "hydrogen_bonds_accepted": 0}, {"atoms": "Ge2–O1", "group": "OH₂", "length_ang": 2.5, "bond_order": 0.18, "charge": -0.79, "hydrogen_bonds_accepted": 0, "angle_from_the_leaving_atom": 80}, {"atoms": "Ge2–O9", "group": "OH", "length_ang": 1.843, "bond_order": 0.69, "charge": -0.91, "hydrogen_bonds_accepted": 0, "angle_from_the_leaving_atom": 93}, {"atoms": "Ge2–H11", "group": "H", "length_ang": 1.527, "bond_order": 0.91, "charge": -0.09, "angle_from_the_leaving_atom": 116}, {"atoms": "Ge2–H12", "group": "H", "length_ang": 1.523, "bond_order": 0.94, "charge": -0.06, "angle_from_the_leaving_atom": 110}]}, {"point": "saddle 3", "what": "Between the two ends of its descents, Ge2–S3 breaks and H10 moves from O1 to O5.", "unstable_mode_per_cm": "833i", "that_mode_mostly_changes": ["O5–H10", "O1–H10"], "free_energy_at_25_C_kJ_per_mol": {"ωB97M-V": -89.1, "PBE0-D3(BJ)": -97.2, "r²SCAN-D4": -110.7, "LC-ωPBE-D3(BJ)": -89.3, "ωB97M-V in C-PCM": -89.9}, "energy_without_thermal_terms_by_ωB97M-V_kJ_per_mol": -139.8, "centre": "Ge2", "centre's_charge": 1.03, "centre's_neighbours": [{"atoms": "Ge2–S3", "group": "S(Ge)(O), which leaves", "length_ang": 2.81, "bond_order": 0.32, "charge": 0.21, "hydrogen_bonds_accepted": 0}, {"atoms": "Ge2–O1", "group": "OH", "length_ang": 1.779, "bond_order": 0.84, "charge": -0.89, "hydrogen_bonds_accepted": 2, "angle_from_the_leaving_atom": 78}, {"atoms": "Ge2–O8", "group": "OH₂", "length_ang": 2.034, "bond_order": 0.42, "charge": -0.7, "hydrogen_bonds_accepted": 0, "angle_from_the_leaving_atom": 171}, {"atoms": "Ge2–H11", "group": "H", "length_ang": 1.525, "bond_order": 0.91, "charge": -0.09, "angle_from_the_leaving_atom": 89}, {"atoms": "Ge2–H12", "group": "H", "length_ang": 1.524, "bond_order": 0.91, "charge": -0.09, "angle_from_the_leaving_atom": 90}], "other_changing_bonds": [{"atoms": "O1–H10", "length_ang": 1.195, "bond_order": 0.44}, {"atoms": "O5–H10", "length_ang": 1.23, "bond_order": 0.42}]}, {"point": "the products' complex", "molecules": "GeH₄O₂ + GeH₄SO + 3 H₂O", "free_energy_at_25_C_kJ_per_mol": {"ωB97M-V": -156.6, "PBE0-D3(BJ)": -151.5, "r²SCAN-D4": -157.3, "LC-ωPBE-D3(BJ)": -153.6, "ωB97M-V in C-PCM": -159.7}, "energy_without_thermal_terms_by_ωB97M-V_kJ_per_mol": -217.7, "centre": "Ge2", "centre's_charge": 1.16, "centre's_neighbours": [{"atoms": "Ge2–S3", "group": "S(Ge)(O), which leaves", "length_ang": 3.832, "bond_order": 0, "charge": 0.08, "hydrogen_bonds_accepted": 1}, {"atoms": "Ge2–O1", "group": "OH", "length_ang": 1.819, "bond_order": 0.73, "charge": -0.85, "hydrogen_bonds_accepted": 1}, {"atoms": "Ge2–O5", "group": "OH", "length_ang": 1.814, "bond_order": 0.74, "charge": -0.85, "hydrogen_bonds_accepted": 1}, {"atoms": "Ge2–H11", "group": "H", "length_ang": 1.526, "bond_order": 0.92, "charge": -0.09}, {"atoms": "Ge2–H12", "group": "H", "length_ang": 1.527, "bond_order": 0.93, "charge": -0.09}]}], "barrier": {"at_25_C_kJ_per_mol": {"ωB97M-V": 156.7, "PBE0-D3(BJ)": 129.9, "r²SCAN-D4": 85.2, "LC-ωPBE-D3(BJ)": 183.7, "ωB97M-V in C-PCM": 154.4}, "range_over_the_methods_kJ_per_mol": 98.5, "that_range_as_percent_of_ωB97M-V's_barrier": 63, "by_ωB97M-V_it_runs": "from the separate reactants to saddle 1", "its_parts_by_ωB97M-V_kJ_per_mol": {"energy_in_a_vacuum": 47.9, "the_continuum": 58.8, "zero_point_energy": -1.9, "thermal_enthalpy": 0.1, "minus_T_times_entropy": 51.7}, "the_same_rise_by_the_structures'_B3LYP-D4_kJ_per_mol": 109.8}, "rates": [{"celsius": 25, "barrier_by_ωB97M-V_kJ_per_mol": 156.7, "log10_of_the_rate_per_second_with_1_mol_per_L_of_etchant": {"ωB97M-V": -14.7, "PBE0-D3(BJ)": -10.0, "r²SCAN-D4": -2.1, "LC-ωPBE-D3(BJ)": -19.4, "ωB97M-V in C-PCM": -14.3}, "log10_of_the_dilute_rate_constant_from_the_separate_reactants_by_ωB97M-V_L_per_mol_s": -14.7}, {"celsius": 80, "barrier_by_ωB97M-V_kJ_per_mol": 166.8, "log10_of_the_rate_per_second_with_1_mol_per_L_of_etchant": {"ωB97M-V": -11.8, "PBE0-D3(BJ)": -7.8, "r²SCAN-D4": -1.2, "LC-ωPBE-D3(BJ)": -15.8, "ωB97M-V in C-PCM": -11.5}}], "another_path": {"mechanism": "oxidation in several steps", "points": ["the reactants' complex", {"point": "saddle 4", "what": "Between the two ends of its descents, Ge2–O5 forms, H16 moves from O5 to O7 and H18 moves from O7 to O8.", "unstable_mode_per_cm": "658i", "that_mode_mostly_changes": ["O8–H18", "O7–H18"], "free_energy_at_25_C_kJ_per_mol": {"ωB97M-V": 91.2, "PBE0-D3(BJ)": 81.0, "r²SCAN-D4": 67.5, "LC-ωPBE-D3(BJ)": 93.6, "ωB97M-V in C-PCM": 83.5}, "energy_without_thermal_terms_by_ωB97M-V_kJ_per_mol": 37.6, "centre": "Ge2", "centre's_charge": 0.95, "centre's_neighbours": [{"atoms": "Ge2–S3", "group": "S(Ge), which leaves", "length_ang": 2.405, "bond_order": 0.7, "charge": -0.61, "hydrogen_bonds_accepted": 0}, {"atoms": "Ge2–O1", "group": "OH", "length_ang": 1.851, "bond_order": 0.66, "charge": -0.83, "hydrogen_bonds_accepted": 1, "angle_from_the_leaving_atom": 94}, {"atoms": "Ge2–O5", "group": "O(O)", "length_ang": 2.081, "bond_order": 0.36, "charge": -0.5, "hydrogen_bonds_accepted": 1, "angle_from_the_leaving_atom": 175}, {"atoms": "Ge2–H11", "group": "H", "length_ang": 1.539, "bond_order": 0.88, "charge": -0.12, "angle_from_the_leaving_atom": 93}, {"atoms": "Ge2–H12", "group": "H", "length_ang": 1.535, "bond_order": 0.89, "charge": -0.12, "angle_from_the_leaving_atom": 97}], "other_changing_bonds": [{"atoms": "O5–H16", "length_ang": 1.449, "bond_order": 0.24}, {"atoms": "O7–H16", "length_ang": 1.058, "bond_order": 0.6}, {"atoms": "O7–H18", "length_ang": 1.184, "bond_order": 0.45}, {"atoms": "O8–H18", "length_ang": 1.239, "bond_order": 0.39}]}, {"point": "intermediate 4", "what": "an adduct", "molecules": "Ge₂H₇SO₃⁻ + H₃O⁺ + 2 H₂O", "free_energy_at_25_C_kJ_per_mol": {"ωB97M-V": 83.8, "PBE0-D3(BJ)": 75.0, "r²SCAN-D4": 65.2, "LC-ωPBE-D3(BJ)": 85.8, "ωB97M-V in C-PCM": 82.5}, "energy_without_thermal_terms_by_ωB97M-V_kJ_per_mol": 27.4, "centre": "Ge2", "centre's_charge": 0.95, "centre's_neighbours": [{"atoms": "Ge2–S3", "group": "S(Ge), which leaves", "length_ang": 2.421, "bond_order": 0.68, "charge": -0.61, "hydrogen_bonds_accepted": 0}, {"atoms": "Ge2–O1", "group": "OH", "length_ang": 1.869, "bond_order": 0.63, "charge": -0.81, "hydrogen_bonds_accepted": 1, "angle_from_the_leaving_atom": 92}, {"atoms": "Ge2–O5", "group": "O(O)", "length_ang": 2.031, "bond_order": 0.41, "charge": -0.53, "hydrogen_bonds_accepted": 1, "angle_from_the_leaving_atom": 176}, {"atoms": "Ge2–H11", "group": "H", "length_ang": 1.538, "bond_order": 0.88, "charge": -0.12, "angle_from_the_leaving_atom": 96}, {"atoms": "Ge2–H12", "group": "H", "length_ang": 1.536, "bond_order": 0.9, "charge": -0.11, "angle_from_the_leaving_atom": 92}]}, {"point": "saddle 5", "what": "Between the two ends of its descents, S3–O6 forms, Ge2–S3 breaks, O5–O6 breaks and H17 moves from O7 to O5.", "unstable_mode_per_cm": "441i", "that_mode_mostly_changes": ["O5–O6", "S3–O6", "O5–H17"], "free_energy_at_25_C_kJ_per_mol": {"ωB97M-V": 160.3, "PBE0-D3(BJ)": 135.7, "r²SCAN-D4": 89.5, "LC-ωPBE-D3(BJ)": 186.0, "ωB97M-V in C-PCM": 150.0}, "energy_without_thermal_terms_by_ωB97M-V_kJ_per_mol": 103.8, "centre": "Ge2", "centre's_charge": 1.05, "centre's_neighbours": [{"atoms": "Ge2–S3", "group": "S(Ge), which leaves", "length_ang": 2.65, "bond_order": 0.37, "charge": -0.55, "hydrogen_bonds_accepted": 1}, {"atoms": "Ge2–O1", "group": "OH", "length_ang": 1.866, "bond_order": 0.64, "charge": -0.86, "hydrogen_bonds_accepted": 1, "angle_from_the_leaving_atom": 158}, {"atoms": "Ge2–O6", "group": "O(O)", "length_ang": 1.857, "bond_order": 0.62, "charge": -0.52, "hydrogen_bonds_accepted": 0, "angle_from_the_leaving_atom": 62}, {"atoms": "Ge2–H11", "group": "H", "length_ang": 1.532, "bond_order": 0.9, "charge": -0.11, "angle_from_the_leaving_atom": 84}, {"atoms": "Ge2–H12", "group": "H", "length_ang": 1.532, "bond_order": 0.9, "charge": -0.11, "angle_from_the_leaving_atom": 94}], "other_changing_bonds": [{"atoms": "S3–O6", "length_ang": 2.42, "bond_order": 0.28}, {"atoms": "O5–O6", "length_ang": 1.743, "bond_order": 0.69}, {"atoms": "O5–H17", "length_ang": 1.438, "bond_order": 0.24}, {"atoms": "O7–H17", "length_ang": 1.061, "bond_order": 0.6}]}, "the products' complex"], "barrier_at_25_C_kJ_per_mol": {"ωB97M-V": 160.3, "PBE0-D3(BJ)": 135.7, "r²SCAN-D4": 89.5, "LC-ωPBE-D3(BJ)": 186.0, "ωB97M-V in C-PCM": 150.0}}, "a_third_path": {"mechanism": "oxidation in several steps", "points": ["the reactants' complex", {"point": "saddle 6", "what": "Between the two ends of its descents, S3–O6 forms, O5–O6 breaks, H21 moves from O1 to O9 and H23 moves from O9 to O5.", "unstable_mode_per_cm": "447i", "that_mode_mostly_changes": ["O5–O6", "S3–O6"], "free_energy_at_25_C_kJ_per_mol": {"ωB97M-V": 161.7, "PBE0-D3(BJ)": 133.0, "r²SCAN-D4": 87.9, "LC-ωPBE-D3(BJ)": 188.8, "ωB97M-V in C-PCM": 160.0}, "energy_without_thermal_terms_by_ωB97M-V_kJ_per_mol": 108.4, "centre": "Ge2", "centre's_charge": 0.92, "centre's_neighbours": [{"atoms": "Ge2–S3", "group": "S(Ge)(O), which leaves", "length_ang": 2.294, "bond_order": 0.84, "charge": -0.22, "hydrogen_bonds_accepted": 0}, {"atoms": "Ge2–O1", "group": "OH", "length_ang": 1.79, "bond_order": 0.81, "charge": -0.89, "hydrogen_bonds_accepted": 0, "angle_from_the_leaving_atom": 109}, {"atoms": "Ge2–H11", "group": "H", "length_ang": 1.53, "bond_order": 0.92, "charge": -0.08, "angle_from_the_leaving_atom": 104}, {"atoms": "Ge2–H12", "group": "H", "length_ang": 1.529, "bond_order": 0.93, "charge": -0.08, "angle_from_the_leaving_atom": 108}], "other_changing_bonds": [{"atoms": "S3–O6", "length_ang": 2.193, "bond_order": 0.44}, {"atoms": "O5–O6", "length_ang": 1.866, "bond_order": 0.55}]}, {"point": "intermediate 5", "what": "an intermediate with the bond whole, after the oxidant has split", "molecules": "Ge₂H₆SO₂ + 4 H₂O", "free_energy_at_25_C_kJ_per_mol": {"ωB97M-V": -65.5, "PBE0-D3(BJ)": -77.9, "r²SCAN-D4": -85.9, "LC-ωPBE-D3(BJ)": -69.1, "ωB97M-V in C-PCM": -57.8}, "energy_without_thermal_terms_by_ωB97M-V_kJ_per_mol": -112.1, "centre": "Ge2", "centre's_charge": 0.92, "centre's_neighbours": [{"atoms": "Ge2–S3", "group": "S(Ge)(O), which leaves", "length_ang": 2.419, "bond_order": 0.66, "charge": 0.37, "hydrogen_bonds_accepted": 0}, {"atoms": "Ge2–O1", "group": "O", "length_ang": 1.732, "bond_order": 1.0, "charge": -0.95, "hydrogen_bonds_accepted": 3, "angle_from_the_leaving_atom": 108}, {"atoms": "Ge2–H11", "group": "H", "length_ang": 1.535, "bond_order": 0.91, "charge": -0.08, "angle_from_the_leaving_atom": 100}, {"atoms": "Ge2–H12", "group": "H", "length_ang": 1.537, "bond_order": 0.9, "charge": -0.09, "angle_from_the_leaving_atom": 98}], "imaginary_modes_counted_as_real_per_cm": ["6i"]}, {"point": "saddle 7", "what": "Between the two ends of its descents, H18 moves from O9 to O1 and H22 moves from O6 to O9.", "unstable_mode_per_cm": "722i", "that_mode_mostly_changes": ["O9–H22", "O6–H22"], "free_energy_at_25_C_kJ_per_mol": {"ωB97M-V": -61.4, "PBE0-D3(BJ)": -79.9, "r²SCAN-D4": -90.4, "LC-ωPBE-D3(BJ)": -67.6, "ωB97M-V in C-PCM": -59.2}, "energy_without_thermal_terms_by_ωB97M-V_kJ_per_mol": -106.2, "centre": "Ge2", "centre's_charge": 0.91, "centre's_neighbours": [{"atoms": "Ge2–S3", "group": "S(Ge)(O), which leaves", "length_ang": 2.404, "bond_order": 0.68, "charge": 0.39, "hydrogen_bonds_accepted": 0}, {"atoms": "Ge2–O1", "group": "O", "length_ang": 1.737, "bond_order": 1.0, "charge": -0.99, "hydrogen_bonds_accepted": 2, "angle_from_the_leaving_atom": 107}, {"atoms": "Ge2–H11", "group": "H", "length_ang": 1.538, "bond_order": 0.9, "charge": -0.09, "angle_from_the_leaving_atom": 101}, {"atoms": "Ge2–H12", "group": "H", "length_ang": 1.538, "bond_order": 0.91, "charge": -0.09, "angle_from_the_leaving_atom": 100}], "other_changing_bonds": [{"atoms": "O1–H18", "length_ang": 1.521, "bond_order": 0.2}, {"atoms": "O6–H22", "length_ang": 1.192, "bond_order": 0.45}, {"atoms": "O9–H18", "length_ang": 1.036, "bond_order": 0.64}, {"atoms": "O9–H22", "length_ang": 1.228, "bond_order": 0.4}]}, "intermediate 2", "held point 1", "intermediate 3", "saddle 3", "the products' complex"], "barrier_at_25_C_kJ_per_mol": {"ωB97M-V": 161.7, "PBE0-D3(BJ)": 133.0, "r²SCAN-D4": 87.9, "LC-ωPBE-D3(BJ)": 188.8, "ωB97M-V in C-PCM": 160.0}}, "other_minima": [{"point": "intermediate 6", "what": "an adduct, after the oxidant has split", "molecules": "Ge₂H₈SO₃ + 3 H₂O", "free_energy_at_25_C_kJ_per_mol": {"ωB97M-V": -70.9, "PBE0-D3(BJ)": -73.3, "r²SCAN-D4": -82.7, "LC-ωPBE-D3(BJ)": -69.2, "ωB97M-V in C-PCM": -66.6}, "energy_without_thermal_terms_by_ωB97M-V_kJ_per_mol": -125.0, "centre": "Ge2", "centre's_charge": 0.95, "centre's_neighbours": [{"atoms": "Ge2–S3", "group": "S(Ge)(O), which leaves", "length_ang": 2.446, "bond_order": 0.6, "charge": 0.35, "hydrogen_bonds_accepted": 0}, {"atoms": "Ge2–O1", "group": "OH", "length_ang": 1.946, "bond_order": 0.52, "charge": -0.85, "hydrogen_bonds_accepted": 2, "angle_from_the_leaving_atom": 82}, {"atoms": "Ge2–O6", "group": "OH", "length_ang": 1.971, "bond_order": 0.53, "charge": -0.86, "hydrogen_bonds_accepted": 1, "angle_from_the_leaving_atom": 82}, {"atoms": "Ge2–H11", "group": "H", "length_ang": 1.528, "bond_order": 0.92, "charge": -0.09, "angle_from_the_leaving_atom": 110}, {"atoms": "Ge2–H12", "group": "H", "length_ang": 1.529, "bond_order": 0.91, "charge": -0.09, "angle_from_the_leaving_atom": 121}]}, {"point": "intermediate 7", "what": "an adduct", "molecules": "Ge₂H₈SO₃ + 3 H₂O", "free_energy_at_25_C_kJ_per_mol": {"ωB97M-V": 41.2, "PBE0-D3(BJ)": 44.5, "r²SCAN-D4": 39.3, "LC-ωPBE-D3(BJ)": 46.0, "ωB97M-V in C-PCM": 35.8}, "energy_without_thermal_terms_by_ωB97M-V_kJ_per_mol": -13.0, "centre": "Ge2", "centre's_charge": 0.86, "centre's_neighbours": [{"atoms": "Ge2–S3", "group": "S(Ge), which leaves", "length_ang": 2.239, "bond_order": 0.96, "charge": -0.47, "hydrogen_bonds_accepted": 0}, {"atoms": "Ge2–O1", "group": "OH₂", "length_ang": 2.517, "bond_order": 0.16, "charge": -0.77, "hydrogen_bonds_accepted": 0, "angle_from_the_leaving_atom": 85}, {"atoms": "Ge2–O6", "group": "O(O)", "length_ang": 1.908, "bond_order": 0.57, "charge": -0.5, "hydrogen_bonds_accepted": 1, "angle_from_the_leaving_atom": 104}, {"atoms": "Ge2–H11", "group": "H", "length_ang": 1.526, "bond_order": 0.92, "charge": -0.08, "angle_from_the_leaving_atom": 113}, {"atoms": "Ge2–H12", "group": "H", "length_ang": 1.528, "bond_order": 0.91, "charge": -0.09, "angle_from_the_leaving_atom": 116}]}], "net_reaction": {"about": "That bond's reaction with the neutral reagent, between separate molecules in the continuum with no explicit water, each at 1 mol/L but for water, which is pure. The path's own products may differ from these, as by taking up water. Against eight measured equilibria, ωB97M-V's net reactions are 28 kJ/mol (109%) too favourable for the four in which HF replaces a borate's OH, and 6 (47%) off on average for the rest.", "smiles": "OO + [OH][GeH2][S][GeH3] >> O + [OH][GeH2][O][S][GeH3]", "free_energy_at_25_C_kJ_per_mol": {"ωB97M-V": -175.1, "PBE0-D3(BJ)": -164.3, "r²SCAN-D4": -169.5, "LC-ωPBE-D3(BJ)": -171.4, "CCSD(T)": -179.4, "ωB97M-V in C-PCM": -171.5}, "energy_without_thermal_terms_by_ωB97M-V_kJ_per_mol": -188.7}, "other_saddles_or_held_points": {"about": "These are the structures' own B3LYP-D4 energies, with no thermal terms, above the reactants' complex. None is on the paths above.", "list": [{"between": ["intermediate 2", "an adduct, after the oxidant has split"], "is_a_saddle": true, "energy_kJ_per_mol": -74.1, "changing_bonds_ang": ["Ge–O 2.09", "O–H 1.21", "O–H 1.39", "O–H 1.08", "O–H 1.22"]}, {"between": ["intermediate 7", "intermediate 4"], "is_a_saddle": true, "energy_kJ_per_mol": 73.5, "changing_bonds_ang": ["O–H 1.15", "O–H 1.28"]}, {"between": ["intermediate 4", "an intermediate with the bond broken and a new group on the centre"], "is_a_saddle": true, "energy_kJ_per_mol": 99.5, "changing_bonds_ang": ["Ge–S 3.84"]}, {"between": ["an intermediate with the bond broken and a new group on the centre", "a side reaction's product"], "is_a_saddle": true, "energy_kJ_per_mol": 104.7, "changing_bonds_ang": ["O–H 1.12", "S–H 1.78"]}, {"between": ["intermediate 7", "a side reaction's product"], "is_a_saddle": true, "energy_kJ_per_mol": 107.6, "changing_bonds_ang": ["O–H 1.07", "Ge–S 3.78", "S–H 1.86"]}, {"between": ["the reactants' complex", "intermediate 2"], "is_a_saddle": true, "energy_kJ_per_mol": 108.5, "changing_bonds_ang": ["S–O 2.21", "O–O 1.85"]}, {"between": ["the reactants' complex", "intermediate 6"], "is_a_saddle": true, "energy_kJ_per_mol": 119.1, "changing_bonds_ang": ["S–O 2.20", "O–O 1.87"]}, {"between": ["the reactants' complex", "the products' complex"], "is_a_saddle": true, "energy_kJ_per_mol": 120.9, "changing_bonds_ang": ["S–O 2.20", "O–O 1.87"]}]}, "starts_in_the_search": 24423, "doubts": ["Some of these results are doubtful; see the notes after them."], "series": ["GeH₂(OH) bound to a chalcogen, in which what changes is the group that leaves", "GeH₂(OH)–SGeH₃ with each etchant"], "structures_ang": {"the separate cluster": ["O 0.272 1.659 -1.453", "Ge -0.285 -0.071 -1.526", "S -1.399 -0.600 0.344", "Ge 0.287 -0.546 1.859", "H -0.475 2.279 -1.447", "H 1.030 -0.848 -1.632", "H -1.279 -0.241 -2.683", "H 1.460 -1.374 1.311", "H 0.705 0.913 2.102", "H -0.317 -1.172 3.124"], "the reactants' complex": ["O -0.168 -0.262 -1.900", "Ge -0.153 -2.052 -1.613", "S 0.594 -2.535 0.456", "Ge -1.209 -1.982 1.728", "O 1.314 2.574 -1.467", "O 1.951 1.281 -1.538", "O 2.173 0.351 1.101", "O 0.191 2.218 1.022", "O -1.914 1.132 -0.366", "H -0.861 0.204 -1.359", "H -1.588 -2.569 -1.764", "H 0.891 -2.594 -2.591", "H -1.003 -0.557 2.260", "H -2.456 -2.080 0.838", "H -1.226 -3.010 2.869", "H 0.914 2.574 -0.558", "H 1.182 0.663 -1.736", "H 1.757 -0.528 0.999", "H 2.285 0.658 0.173", "H 0.861 1.534 1.275", "H 0.185 2.877 1.733", "H -2.468 0.568 0.194", "H -1.252 1.534 0.246"], "saddle 1": ["O 2.819 -0.493 0.493", "Ge 2.553 1.172 1.088", "S 0.373 1.358 1.766", "Ge 0.100 -0.665 2.814", "O -0.174 0.822 -0.321", "O -0.566 0.336 -2.050", "O 1.749 -1.009 -1.945", "O -2.697 0.143 0.501", "O -3.029 -0.733 -2.073", "H 2.420 -0.650 -0.405", "H 2.690 2.213 -0.026", "H 3.440 1.331 2.323", "H 1.311 -0.841 3.738", "H -1.218 -0.499 3.578", "H 0.023 -1.728 1.716", "H -2.684 -0.599 1.124", "H -0.483 1.226 -2.428", "H 0.904 -0.488 -2.052", "H 2.318 -0.728 -2.677", "H -2.992 -0.244 -0.359", "H -1.096 0.578 -0.022", "H -3.629 -0.197 -2.613", "H -2.132 -0.307 -2.170"], "intermediate 1": ["O -0.958 -1.186 0.973", "Ge -0.307 -2.119 -0.377", "S 2.051 -1.849 -0.411", "Ge 2.572 -1.670 1.869", "O 1.294 1.489 0.228", "O 2.316 -0.379 -1.047", "O -3.275 0.316 -1.188", "O -1.169 3.084 -1.712", "O -1.237 1.281 0.306", "H -1.077 -0.192 0.732", "H -0.674 -1.564 -1.753", "H -0.437 -3.613 -0.085", "H 2.178 -3.067 2.355", "H 1.725 -0.525 2.413", "H 4.076 -1.402 1.818", "H 1.497 2.317 -0.234", "H 1.853 0.419 -0.503", "H -3.324 -0.624 -0.962", "H -2.536 0.670 -0.620", "H -1.227 2.418 -0.971", "H -2.014 3.005 -2.178", "H -1.584 1.758 1.074", "H 0.255 1.433 0.274"], "saddle 2": ["O 1.648 -1.637 0.383", "Ge 1.659 -0.405 -0.895", "S -0.357 0.795 -0.662", "Ge -0.688 1.449 -2.879", "O 0.173 2.230 -0.071", "O -1.659 -1.970 1.364", "O 0.396 -0.676 2.439", "O -1.111 -1.796 -1.326", "O 0.477 1.759 2.325", "H 1.234 -1.284 1.246", "H 1.703 -1.083 -2.262", "H 2.661 0.725 -0.621", "H -1.712 2.572 -2.705", "H -1.207 0.192 -3.571", "H 0.695 1.918 -3.335", "H -1.941 -1.677 -1.810", "H -2.474 -1.502 1.598", "H -0.921 -1.461 1.819", "H 0.661 -0.999 3.312", "H -1.377 -1.895 -0.377", "H 0.319 2.080 1.007", "H 0.459 0.622 2.426", "H 1.363 2.045 2.594"], "intermediate 2": ["O -0.070 0.495 2.695", "Ge -1.117 -0.515 1.663", "S -1.857 0.932 -0.030", "Ge -3.177 -0.588 -1.212", "O 2.347 0.856 1.580", "O -0.613 1.177 -0.965", "O 2.625 -1.413 0.015", "O 0.745 -0.939 -1.912", "O 1.404 2.787 -0.155", "H 0.843 0.614 2.303", "H -2.368 -0.875 2.465", "H -0.335 -1.627 0.960", "H -3.505 0.198 -2.484", "H -4.382 -0.848 -0.303", "H -2.290 -1.812 -1.456", "H 2.118 1.568 0.937", "H 0.227 -0.160 -1.574", "H 2.329 -2.175 0.535", "H 2.482 0.049 1.027", "H 0.093 -1.653 -1.979", "H 1.930 -1.296 -0.683", "H 0.641 2.243 -0.480", "H 1.931 2.981 -0.945"], "held point 1": ["O -0.492 0.388 0.994", "Ge 1.188 0.718 0.453", "S 2.398 -1.277 0.691", "Ge 1.680 -1.903 2.821", "O -1.173 -0.238 -2.677", "O 1.725 -2.294 -0.296", "O -0.403 3.706 -0.257", "O -2.185 2.057 -1.572", "O -0.902 -1.920 -0.529", "H -0.855 -0.388 0.508", "H 1.794 1.747 1.406", "H 1.263 0.956 -1.057", "H 0.179 -2.171 2.690", "H 2.042 -0.726 3.732", "H 2.498 -3.169 3.096", "H -1.092 -0.897 -1.945", "H -1.808 1.241 -1.988", "H -2.639 2.520 -2.292", "H -0.549 3.536 0.685", "H -0.262 -0.088 -2.974", "H -1.029 3.098 -0.718", "H 0.056 -2.194 -0.451", "H -1.434 -2.701 -0.318"], "intermediate 3": ["O -0.821 0.535 2.035", "Ge 1.549 -0.251 2.151", "S 1.698 1.271 0.346", "Ge 1.644 -0.339 -1.347", "O 0.362 2.088 0.220", "O -1.257 1.888 -1.925", "O -2.087 -1.495 0.704", "O -2.570 -0.494 -1.787", "O 3.341 -0.675 2.077", "H -0.680 1.243 1.360", "H 0.819 -1.561 1.864", "H 1.468 0.509 3.468", "H 1.685 0.495 -2.631", "H 2.912 -1.167 -1.108", "H 0.343 -1.122 -1.160", "H -0.682 1.921 -2.704", "H -0.641 1.966 -1.150", "H -1.420 -2.188 0.586", "H -3.509 -0.292 -1.916", "H -1.304 -0.185 1.557", "H -2.105 0.380 -1.855", "H -2.266 -1.156 -0.211", "H 3.522 -1.372 1.426"], "saddle 3": ["O -0.179 0.479 -0.966", "Ge -1.303 0.341 0.406", "S -0.578 3.055 0.497", "Ge 1.103 2.846 2.026", "O 0.207 2.854 -0.934", "O 1.996 -1.015 -0.439", "O -1.178 -1.470 -2.562", "O -1.651 -1.637 0.086", "O 0.510 -2.856 0.893", "H 0.089 1.638 -1.078", "H -2.749 0.761 0.160", "H -0.721 0.131 1.799", "H 1.788 1.493 1.781", "H 2.075 4.016 1.809", "H 0.408 2.912 3.396", "H -1.653 -1.774 -0.903", "H 2.352 -1.333 -1.282", "H -0.760 -0.644 -2.207", "H -1.894 -1.170 -3.143", "H -0.865 -2.186 0.425", "H 1.226 -0.429 -0.684", "H 1.148 -2.270 0.404", "H 0.630 -3.742 0.518"], "the products' complex": ["O 1.987 -0.751 -0.091", "Ge 1.906 1.063 -0.198", "S -0.584 -0.713 2.112", "Ge -0.465 1.023 3.575", "O 0.164 1.470 -0.497", "O -1.521 -0.031 0.876", "O -0.391 0.700 -3.038", "O -2.100 -2.054 -0.972", "O 0.385 -1.778 -2.185", "H 1.533 -1.053 0.719", "H 2.247 1.684 1.154", "H 2.744 1.415 -1.424", "H -1.894 1.353 4.034", "H 0.407 0.466 4.710", "H 0.188 2.210 2.854", "H -0.916 0.560 0.327", "H -1.991 -1.353 -0.291", "H -0.074 -0.222 -2.852", "H -0.072 1.292 -1.447", "H 0.227 1.057 -3.693", "H -2.282 -2.864 -0.473", "H 0.974 -1.490 -1.453", "H -0.473 -1.983 -1.745"], "saddle 4": ["O 0.829 -0.417 0.420", "Ge 0.597 1.416 0.325", "S 2.485 1.881 1.741", "Ge 1.673 1.343 3.749", "O -0.917 1.050 -1.055", "O -2.031 0.331 -0.470", "O -0.235 -0.305 -3.044", "O 0.410 -2.092 -1.559", "O -2.154 -2.435 -0.844", "H 1.617 -0.603 0.956", "H 1.225 2.127 -0.887", "H -0.484 1.954 1.272", "H 1.760 -0.179 3.996", "H 2.511 2.077 4.814", "H 0.196 1.783 3.842", "H -0.541 0.332 -2.256", "H -2.788 0.906 -0.674", "H 0.144 -1.228 -2.407", "H 0.522 0.120 -3.479", "H -0.500 -2.422 -1.322", "H 0.652 -1.505 -0.775", "H -2.218 -1.454 -0.776", "H -2.752 -2.678 -1.568"], "intermediate 4": ["O -0.685 -0.179 -1.447", "Ge 0.006 1.547 -1.258", "S -2.114 2.408 -0.466", "Ge -2.219 1.524 1.576", "O 1.739 0.700 -1.893", "O 1.570 0.046 -3.180", "O 0.361 -1.968 0.025", "O -0.201 -1.629 2.542", "O 2.734 -1.216 -0.429", "H -1.654 -0.151 -1.388", "H 0.796 1.834 0.030", "H -0.060 2.403 -2.532", "H -2.816 0.100 1.539", "H -3.111 2.423 2.455", "H -0.798 1.451 2.180", "H 2.427 -0.420 -0.975", "H 0.825 -0.562 -3.010", "H 0.112 -1.824 0.999", "H -0.127 -1.255 -0.546", "H -0.254 -0.679 2.742", "H -1.079 -1.976 2.768", "H 1.368 -1.732 -0.082", "H 3.179 -0.847 0.350"], "saddle 5": ["O 1.846 -0.387 -1.721", "Ge 1.053 1.084 -0.891", "S -0.675 2.433 0.597", "Ge 0.251 2.511 2.623", "O 1.063 -1.343 0.753", "O 0.371 0.251 0.622", "O -1.020 -2.198 -0.313", "O -2.622 -0.249 0.346", "O -0.168 -1.862 -2.721", "H 2.249 -0.970 -1.056", "H 0.104 1.441 -2.039", "H 2.228 2.001 -0.536", "H -0.253 1.343 3.493", "H 1.785 2.432 2.482", "H -0.139 3.849 3.290", "H 1.045 -1.382 1.725", "H -0.135 -1.913 0.199", "H -1.690 -1.460 -0.112", "H -0.769 -2.123 -1.304", "H -2.045 0.540 0.468", "H -3.285 0.019 -0.310", "H 0.642 -1.345 -2.449", "H 0.163 -2.670 -3.143"], "saddle 6": ["O -0.524 -1.919 0.940", "Ge 0.815 -1.052 1.751", "S 2.238 -0.236 0.148", "Ge 2.612 -2.110 -1.116", "O -0.853 0.936 -2.202", "O 0.613 0.407 -1.175", "O 0.258 2.669 0.279", "O -2.055 1.865 1.493", "O -2.246 -0.189 -0.289", "H 0.935 2.815 0.957", "H 0.328 0.198 2.487", "H 1.572 -2.107 2.559", "H 3.165 -3.167 -0.152", "H 3.641 -1.639 -2.148", "H 1.269 -2.503 -1.735", "H -3.107 -0.505 -0.601", "H 0.518 1.264 -0.670", "H -0.568 2.448 0.781", "H -0.656 0.323 -2.928", "H -2.784 2.489 1.359", "H -1.159 -1.308 0.485", "H -2.236 1.116 0.870", "H -1.775 0.207 -1.091"], "intermediate 5": ["O 0.109 1.137 -1.013", "Ge 0.860 -0.026 -2.053", "S 1.679 -1.837 -0.673", "Ge -0.313 -2.762 0.139", "O -1.509 0.099 2.470", "O 2.390 -1.135 0.619", "O 0.917 3.681 -1.187", "O 0.964 0.756 1.445", "O -2.329 0.930 -0.011", "H -1.429 0.972 -0.458", "H 2.176 0.443 -2.689", "H -0.081 -0.857 -2.941", "H -0.514 -3.935 -0.823", "H 0.094 -3.158 1.558", "H -1.389 -1.684 0.045", "H 0.156 0.462 1.933", "H 1.516 3.807 -0.437", "H -1.630 -0.861 2.535", "H 0.635 2.724 -1.127", "H 0.616 1.022 0.539", "H 1.795 -0.367 1.026", "H -2.817 0.244 -0.489", "H -1.897 0.344 1.591"], "saddle 7": ["O 1.875 -0.705 -0.037", "Ge 1.527 -2.072 -1.051", "S -0.344 -1.453 -2.427", "Ge -1.975 -1.083 -0.804", "O 0.830 -0.692 2.357", "O 0.027 0.013 -2.993", "O -0.788 1.458 2.619", "O -0.820 2.625 0.166", "O 1.051 1.362 -1.270", "H 1.242 -0.713 1.432", "H 0.957 -3.308 -0.336", "H 2.577 -2.346 -2.140", "H -2.395 -2.510 -0.437", "H -1.323 -0.304 0.334", "H -3.032 -0.296 -1.583", "H -0.595 3.558 0.302", "H -0.830 2.223 1.075", "H 1.436 0.598 -0.686", "H -1.659 1.106 2.854", "H 0.358 1.835 -0.727", "H -0.198 0.659 2.543", "H 0.502 0.724 -2.165", "H 1.579 -0.679 2.971"], "intermediate 6": ["O 0.423 0.887 -0.875", "Ge -0.288 1.455 0.844", "S 1.981 0.910 1.574", "Ge 1.818 -1.416 1.665", "O 1.896 1.314 3.169", "O -0.540 1.741 2.778", "O -2.326 -1.530 -2.783", "O 0.237 -1.621 -1.847", "O -1.789 1.257 -2.596", "H 1.099 1.476 -1.247", "H -0.399 2.946 0.526", "H -1.375 0.383 0.764", "H 0.356 -1.740 1.976", "H 2.789 -1.736 2.805", "H 2.294 -1.868 0.285", "H -2.078 0.329 -2.732", "H -1.059 1.010 3.150", "H -1.402 -1.665 -2.452", "H -2.321 -1.869 -3.691", "H 0.437 -2.242 -1.131", "H 0.357 -0.717 -1.449", "H 0.889 1.528 3.284", "H -0.998 1.166 -2.019"], "intermediate 7": ["O 0.766 1.026 2.478", "Ge 0.788 -0.006 0.182", "S 2.937 0.620 0.115", "Ge 3.113 1.184 -2.071", "O 1.215 -2.071 -1.609", "O 0.504 -0.812 -1.524", "O -3.103 0.022 0.640", "O -1.789 0.298 3.031", "O -2.146 -1.556 -1.404", "H 0.834 1.992 2.418", "H 0.537 -1.197 1.102", "H -0.239 1.099 -0.058", "H 1.923 2.074 -2.459", "H 3.162 -0.087 -2.936", "H 4.443 1.949 -2.145", "H 1.940 -1.856 -2.224", "H -1.191 -1.326 -1.507", "H -2.756 -0.572 -0.073", "H -2.264 0.185 2.170", "H -2.325 0.930 3.534", "H -0.174 0.844 2.741", "H -2.150 -2.495 -1.163", "H -4.026 -0.246 0.762"]}, "notes_on_the_results": {"doubts": ["The structures' own method gives a barrier 47 kJ/mol lower, so ωB97M-V's own saddle may lie elsewhere."]}, "run_times": ["search by a learned potential (OrbMol-v2) plus a model of solvation, 6 runs (11 to 23 atoms): 74 to 2,561 s each on 16 vCPUs (AMD EPYC, Intel Xeon).", "convergence of saddles, with the descents to their ends, by B3LYP-D4 in C-PCM water, in PySCF, 37 runs (23 atoms): 76 to 1,396 s each on 8 vCPUs (AMD EPYC, Intel Xeon).", "relaxation of the lowest candidates by B3LYP-D4 in C-PCM water, in PySCF, 14 runs (23 atoms): 36 to 948 s each on 8 vCPUs (AMD EPYC, Intel Xeon).", "search by a learned potential (OrbMol-v2) plus a model of solvation (23 atoms): 278 s on 32 vCPUs (AMD EPYC).", "vibrations by B3LYP-D4 in C-PCM water, in PySCF, 17 runs (23 atoms): 585 to 1,335 s each on 16 vCPUs (AMD EPYC, Intel Xeon).", "def2-TZVPD single points in PySCF, in four functionals in SMD water, and in ωB97M-V also in C-PCM and a vacuum, 30 runs (3 to 23 atoms): 18 to 1,334 s each on 4 vCPUs (AMD EPYC, Intel Xeon).", "search by a learned potential (OrbMol-v2) plus a model of solvation, 3 runs (3 to 10 atoms): 10 to 261 s each on 4 vCPUs (AMD EPYC).", "relaxation of the lowest candidates by B3LYP-D4 in C-PCM water, in PySCF, 5 runs (3 to 13 atoms): 17 to 200 s each on 4 vCPUs (AMD EPYC).", "vibrations by B3LYP-D4 in C-PCM water, in PySCF, 5 runs (3 to 13 atoms): 7 to 349 s each on 4 vCPUs (AMD EPYC, Intel Xeon)."]}